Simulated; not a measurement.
{"defect": "a vacancy of O", "place": "1.4 Å into the amorphous Al₂O₃ from interface 1, β-Ga₂O₃(-201) under amorphous Al₂O₃", "stack": "amorphous Al₂O₃ on β-Ga₂O₃(-201)", "series": ["the O vacancy in a stack of amorphous Al₂O₃ on β-Ga₂O₃(-201), by its depth at interface 1, β-Ga₂O₃(-201) under amorphous Al₂O₃"], "model": "The clean cell has 270 atoms and is 10.6 × 10.6 Å in the plane. It repeats 14 Å of β-Ga₂O₃ and 11 Å of amorphous Al₂O₃, with no vacuum. The periodic stack has 14 Å of β-Ga₂O₃(-201), at its own lattice, and 11 Å of amorphous Al₂O₃, with two abrupt interfaces and no hydrogen. The glass was melted and quenched between the crystal's faces, with springs to keep the crystal whole, on the learned potential NEP89, and then annealed on the learned potential PET-MAD, while a restraint kept the layers from polarising along the normal. This one was chosen from 8 that r²SCAN relaxed, by their energies, gaps, built-in fields and odd coordinations. r²SCAN aged it by keeping whichever of 350 local disturbances lowered it, and relaxed its atoms and its period. It keeps a mean in-plane tension of 4 GPa, the interfaces' own included. It is one model of many possible local structures. The Al₂O₃ has partly ordered, following the crystal, with its O in five planes, so it is no true glass, though its band edges are taken as the glass's.", "method": "Plane-wave PAW DFT in our DFT code, with waves that fade out about a cutoff of 510 eV and end at 561, the one k-point (¼, ¼, ¼) and 0.01 eV of Gaussian smearing. The meta-GGA r²SCAN and the screened hybrid HSE06 each relaxed all the atoms, at a fixed lattice. The learned potential PET-MAD, which knows no charge, relaxed 46 starts near this site and proposed 10 forms. Rough neutral single points, and then the relaxed states' orbitals, suggested which charges could be stable with the Fermi level between about 0.0 and 5.8 eV on HSE06's scale below. No charge past ±4 was tried, nor past ±2 in a cell that differs from the clean one only by an O atom or an added H. r²SCAN relaxed the likeliest forms, and some that were built by rule, with the charge +2, +1 or 0. In each charge that it held, it also relaxed any new form among the lowest two that another learned potential found from those forms and 32 or more distortions. That search had two rounds, whose starts and forms are counted together, repeats included. The second had more and other distortions, and handed up to twice as many forms to r²SCAN. HSE06 relaxed the lowest of them and further starts, with the charge +2, +1 or 0. Each charge's lowest state was then solved again, in every functional, with a free spin and a search for lower electronic states. A charge counts only if it stays at the defect. Its periodic images are removed by this study's own solution of Komsa and Pasquarello's model, with a Gaussian charge and a fitted dipole between layers of calculated permittivity, lined up at the far atoms. As a check, HSE06 relaxed each state again in a cell of twice the area, without that search. A layer's band edges are calculated apart, in the same functional on a k-mesh, and lined up by the potential at its inner atoms. They are the bulk material's, and lack a thin layer's confinement, though a monolayer's are those of the lone sheet. A crystal's have r²SCAN's shift from spin–orbit coupling, which nothing else has, and a glass's lie in the tails of its bands. No energy has vibrations or temperature.", "known_errors": "Against 10 measured levels of dangling bonds at Si and SiC under SiO₂, HSE06 was 0.58 eV off on average (28% of the gap). That failed our check, as it did no better between like cases than predicting no change. On Si its +1/0 levels were on average 0.31 eV too low (28%), and its 0/−1 levels 0.13 eV too high (12%). On SiC those of a C adatom over a second-layer C, which may not be the measured centre, were 2.01 eV too high (62%). Against 46 measured levels of main-group defects in bulk crystals, placed in the middle of such stacks' channels, HSE06 gave a value for 43, and was 0.13 eV off on average (7% of the gap). That missed our marks, but beat predicting no change between like cases. Against 24 measured levels of transition metals placed likewise, HSE06 was 0.18 eV off on average (13% of the gap). That passed our check. Against 9 measured levels in insulators, which are less surely assigned, HSE06 gave a value for 7, and was 0.54 eV off on average (8% of the insulator's calculated gap), mostly too low. That missed our marks, but beat predicting no change between like cases. Against 36 measured valence offsets at insulators, HSE06 was 0.73 eV off on average (36% of their size), mostly too low. That missed our marks, but beat predicting no change between like cases. HSE06's isotropic hyperfine couplings were a median of 22% from 9 measured ones. That missed our marks, but beat predicting no change between like cases. This stack's HSE06 barrier for holes from β-Ga₂O₃ into amorphous Al₂O₃, as a mean over its interfaces, is 0.77 eV (14% of the latter layer's calculated gap) under the median of 3 laboratories' measurements, which span 0.8 eV. A 4×4 k-mesh moved r²SCAN's formation energies of seven defects by up to 0.03 eV (about 1%) in a stack on Si that is 12 Å wide, and a Si vacancy's by 0.18 eV (about 5%) in one of 11 Å. The search for forms had one round unless the method says two, and it can miss a lower one, above all in a glass. After one round, a harder search put some charge over 0.1 eV lower in r²SCAN in 18 of 70 random defects, by 0.55 eV on average (19% of those formation energies) and up to 1.3. After two, a third round did so in 8 of 50 others, by 0.47 eV on average (23% of those formation energies) and up to 1.0. A state with fewer than two unpaired electrons had our DFT code's light search for lower electronic states, and its standard one lowered none of 180 such states. In 139 defects, VASP's r²SCAN levels on the same structures differed by 0.02 eV on average (0.8% of the first layer's HSE06 gap).", "notes": ["No vacancy was annealed. An ionic glass can close up around an ionised one, so charge +2 may reach lower forms, which would raise its levels. In two bulk cells of amorphous IGZO, anneals gained 0.5 to 0.9 eV, though much of that may have been the glass's own ageing.", "The defect may have further levels in its own layer's wider gap, since a charge whose orbital lies in the bands of β-Ga₂O₃ can't be kept on it here.", "In HSE06 the valence band of amorphous Al₂O₃ reaches into the gap of β-Ga₂O₃, to 0.68 eV, so a level or a Fermi level under that lies in that band."], "conventions": "Edges, levels and orbitals count from each functional's own valence edge of β-Ga₂O₃, where that layer comes nearest to the defect. A formation energy has the Fermi level there, and exchanges atoms with O₂ molecules. Atoms keep their numbers in the clean stack. The near atoms' places count from the defect's centre, with z across the layers. Each is at its periodic image nearest that, so a bond may cross the cell's edge. An IAO charge is an atom's charge in our DFT code's intrinsic atomic orbitals. A distortion includes any shift of whole layers against each other, which so small a cell can exaggerate.", "the_site_in_the_clean_stack_in_HSE06": {"atoms": [{"atom": "O264", "bonds_angstrom": ["Al 1.796", "Al 1.849", "Al 1.897"], "bond_angles_degrees": [102.0, 122.9, 127.7], "iao_charge": -0.88}], "distances_between_its_neighbours_angstrom": [2.91, 3.2, 3.31]}, "band_edges_eV": {"HSE06": {"β-Ga₂O₃": {"valence": 0.0, "conduction": 4.19}, "amorphous Al₂O₃": {"valence": 0.68, "conduction": 6.12}}, "HISS": {"β-Ga₂O₃": {"valence": 0.0, "conduction": 5.35}, "amorphous Al₂O₃": {"valence": 0.74, "conduction": 7.25}}, "TASK": {"β-Ga₂O₃": {"valence": 0.0, "conduction": 4.22}, "amorphous Al₂O₃": {"valence": 0.73, "conduction": 6.85}}, "r²SCAN": {"β-Ga₂O₃": {"valence": 0.0, "conduction": 3.02}, "amorphous Al₂O₃": {"valence": 0.67, "conduction": 5.04}}, "G₀W₀ from HSE06, in the bulk crystal, on HSE06's scale, with no like correction to the defect's levels": {"known_error": "G₀W₀'s edges aren't shown to be better than the hybrids'. It has no vertex terms or vibrations, its gap of Si is 1.41 eV, or 26% over the 1.12 measured at room temperature, and a start from r²SCAN made seven crystals' gaps 6 to 15% narrower.", "β-Ga₂O₃": {"valence": -1.09, "conduction": 4.38}}}, "lowest held charges as the Fermi level rises through the gap of β-Ga₂O₃": {"HSE06": ["+2", "0"], "HISS": ["+2", "0"], "TASK": ["+2", "0"], "r²SCAN": ["+2", "0"]}, "charge_transition_levels": [{"charges": "+2/+1", "eV": {"HSE06": 4.17, "HISS": 4.93, "TASK": 3.59, "r²SCAN": 3.21}, "against β-Ga₂O₃": {"in the gap": ["HSE06", "HISS", "TASK"], "over the conduction edge": ["r²SCAN"]}, "in_HSE06": {"both_charges_can_be_the_lowest": false, "mass_weighted_distortion_angstrom_root_u": 7.1, "note": "The two charges differ in their bonds, so the distortion and any relaxation energy include that rebonding, which may have a barrier.", "from the edges of β-Ga₂O₃, eV": {"over_valence": 4.17, "under_conduction": 0.03}, "from the edges of amorphous Al₂O₃, eV": {"over_valence": 3.49, "under_conduction": 1.95}, "at the fixed atoms of charge +1": {"vertical_level_eV": 1.61, "relaxation_energy_eV": 2.56}, "eV in a cell of twice the area": 4.18}}, {"charges": "+2/0", "eV": {"HSE06": 3.83, "HISS": 4.63, "TASK": 3.24, "r²SCAN": 2.95}, "against β-Ga₂O₃": {"in the gap": ["HSE06", "HISS", "TASK", "r²SCAN"]}, "in_HSE06": {"both_charges_can_be_the_lowest": true, "mass_weighted_distortion_angstrom_root_u": 10.8, "note": "The two charges differ in their bonds, so the distortion and any relaxation energy include that rebonding, which may have a barrier.", "from the edges of β-Ga₂O₃, eV": {"over_valence": 3.83, "under_conduction": 0.36}, "from the edges of amorphous Al₂O₃, eV": {"over_valence": 3.15, "under_conduction": 2.29}, "eV in a cell of twice the area": 3.84}}, {"charges": "+1/0", "eV": {"HSE06": 3.5, "HISS": 4.34, "TASK": 2.89, "r²SCAN": 2.69}, "against β-Ga₂O₃": {"in the gap": ["HSE06", "HISS", "TASK", "r²SCAN"]}, "in_HSE06": {"both_charges_can_be_the_lowest": false, "mass_weighted_distortion_angstrom_root_u": 5.2, "note": "The two charges differ in their bonds, so the distortion and any relaxation energy include that rebonding, which may have a barrier.", "from the edges of β-Ga₂O₃, eV": {"over_valence": 3.5, "under_conduction": 0.7}, "from the edges of amorphous Al₂O₃, eV": {"over_valence": 2.82, "under_conduction": 2.62}, "at the fixed atoms of charge +1": {"vertical_level_eV": 4.82, "relaxation_energy_eV": 1.32}, "at the fixed atoms of charge 0": {"vertical_level_eV": 1.89, "relaxation_energy_eV": 1.6}, "eV in a cell of twice the area": 3.5}}], "U = E(q+1) + E(q−1) − 2E(q), in eV, by q": {"+1": {"HSE06": -0.67, "HISS": -0.58, "TASK": -0.69, "r²SCAN": -0.53}}, "charge_states": [{"charge": "+2", "formation_energy_eV": {"HSE06": -0.78, "HISS": -1.86, "r²SCAN": 1.3}, "in_HSE06": {"net_spin_moment_mu_B": 0, "atoms": [{"atom": "Al182", "bonds_angstrom": {"O223": 1.764, "O126": 1.782, "O256": 1.798, "O148": 2.043}, "bond_angles_degrees": [85.4, 91.4, 106.2, 113.2, 113.6, 144.2], "iao_charge": 1.34, "iao_charge_in_the_clean_stack": 1.35}, {"atom": "Al179", "bonds_angstrom": {"O261": 1.798, "O210": 1.835, "O269": 1.87, "O233": 1.898, "O251": 1.926}, "iao_charge": 1.33, "iao_charge_in_the_clean_stack": 1.28}, {"atom": "Al193", "bonds_angstrom": {"O261": 1.778, "O232": 1.817, "O246": 1.819, "O221": 1.896}, "bond_angles_degrees": [93.2, 96.7, 99.8, 106.3, 113.0, 140.3], "iao_charge": 1.34, "iao_charge_in_the_clean_stack": 1.28}, {"atom": "Al175", "bonds_angstrom": {"O248": 1.713, "O230": 1.75, "O212": 1.835, "O211": 1.942}, "bond_angles_degrees": [82.7, 89.2, 112.2, 115.9, 121.1, 139.9], "iao_charge": 1.37, "iao_charge_in_the_clean_stack": 1.34}, {"atom": "O261", "bonds_angstrom": {"Al193": 1.778, "Al179": 1.798, "Al152": 2.049}, "bond_angles_degrees": [104.7, 108.3, 138.0], "iao_charge": -0.87, "iao_charge_in_the_clean_stack": -0.85}, {"atom": "Al181", "bonds_angstrom": {"O240": 1.881, "O250": 1.893, "O210": 1.91, "O253": 1.918, "O233": 1.993}, "iao_charge": 1.3, "iao_charge_in_the_clean_stack": 1.28}, {"atom": "O211", "bonds_angstrom": {"Al152": 1.895, "Al175": 1.942, "Al162": 1.964}, "bond_angles_degrees": [91.0, 99.1, 131.2], "iao_charge": -0.86, "iao_charge_in_the_clean_stack": -0.87}], "distances_across_the_defect_angstrom": {"Al179–Al193": 3.34, "Al182–Al179": 4.42, "Al182–Al193": 4.65}, "new_bonds_angstrom": {"O148–Al182": 2.04, "Al175–O211": 1.94}, "broken_bonds_angstrom": {"Al175–O261": 3.11, "Al181–O211": 2.47}, "largest_move_of_a_host_atom_angstrom": {"within 5 Å": 1.33, "beyond": 0.31}, "included_correction_for_periodic_images_eV": 0.36, "near_atoms_angstrom": {"O261": [-0.91, 1.0, 1.24], "Al179": [0.65, 1.79, 0.8], "Al193": [-1.63, -0.62, 1.17], "O269": [1.7, 0.78, 1.98], "O221": [-1.9, -2.05, -0.04], "O223": [2.84, -0.52, -0.23], "O246": [-0.67, -1.65, 2.33], "O266": [-2.86, 0.74, -0.2], "O256": [0.94, -2.81, -0.3], "O233": [-0.47, 2.96, -0.2], "O251": [2.23, 2.11, -0.25], "Al182": [2.18, -1.86, -1.18], "O136": [-1.43, -0.61, -2.69], "O137": [0.74, 1.48, -2.72], "O126": [1.42, -1.34, -2.71], "Al169": [2.94, -0.43, 1.59], "Ga57": [-2.65, 0.57, -2.02], "Al152": [-2.34, 2.37, 0.72], "O232": [-3.26, -0.7, 1.96], "O210": [1.09, 3.28, 1.77], "O211": [-1.8, 3.69, 1.95], "Al181": [0.16, 4.6, 0.74], "Al175": [-2.01, 2.69, 3.6], "O212": [-2.43, 0.99, 4.17], "O148": [3.91, -1.98, -2.27], "O250": [0.53, -4.58, 1.81], "O253": [-1.39, -4.86, -0.22], "O240": [1.79, 4.77, -0.19], "O248": [-0.55, 2.6, 4.5], "O230": [-3.2, 3.92, 3.94], "Al162": [-2.76, 5.22, 2.72]}}, "change of HSE06's formation energy in a cell of twice the area, eV": -0.02}, {"charge": "+1", "formation_energy_eV": {"HSE06": 3.39, "HISS": 3.06, "r²SCAN": 4.51}, "in_HSE06": {"net_spin_moment_mu_B": 1, "atoms": [{"atom": "Al182", "bonds_angstrom": {"O256": 1.773, "O126": 1.775, "O223": 1.781}, "bond_angles_degrees": [109.3, 110.9, 116.9], "iao_charge": 1.1, "iao_charge_in_the_clean_stack": 1.35}, {"atom": "Al179", "bonds_angstrom": {"O261": 1.853, "O210": 1.873, "O269": 1.889, "O233": 1.902, "O251": 1.983}, "iao_charge": 1.2, "iao_charge_in_the_clean_stack": 1.28}, {"atom": "Al193", "bonds_angstrom": {"O261": 1.832, "O232": 1.84, "O246": 1.849, "O221": 1.961, "O266": 2.102}, "iao_charge": 1.26, "iao_charge_in_the_clean_stack": 1.28}, {"atom": "Al175", "bonds_angstrom": {"O248": 1.714, "O230": 1.763, "O212": 1.842, "O211": 2.005}, "bond_angles_degrees": [81.0, 89.0, 112.1, 112.8, 118.2, 146.4], "iao_charge": 1.36, "iao_charge_in_the_clean_stack": 1.34}, {"atom": "O261", "bonds_angstrom": {"Al193": 1.832, "Al179": 1.853, "Al152": 1.941}, "bond_angles_degrees": [104.0, 106.4, 118.9], "iao_charge": -0.86, "iao_charge_in_the_clean_stack": -0.85}], "distances_across_the_defect_angstrom": {"Al179–Al193": 3.17, "Al182–Al179": 3.43, "Al182–Al193": 3.64}, "new_bonds_angstrom": {"Al175–O211": 2.01}, "broken_bonds_angstrom": {"Al175–O261": 2.71}, "largest_move_of_a_host_atom_angstrom": {"within 5 Å": 0.53, "beyond": 0.23}, "hirshfeld_spins": {"Al182": 0.36, "Al179": 0.15, "Al193": 0.09}, "hyperfine_couplings_MHz": [{"atom": "Al182", "isotope": "Al-27", "isotropic": 472.4, "principal_values": [445.4, 445.4, 526.5]}, {"atom": "Al179", "isotope": "Al-27", "isotropic": 68.5, "principal_values": [61.1, 61.3, 83.0]}, {"atom": "O223", "isotope": "O-17", "isotropic": -34.3, "principal_values": [-49.1, -27.1, -26.8]}, {"atom": "O256", "isotope": "O-17", "isotropic": -30.6, "principal_values": [-42.0, -25.1, -24.7]}], "localised_orbitals": [{"eV": 2.35, "spin": "up", "filling": 1.0, "share_on_the_near_atoms": 0.92, "largest_shares": {"Al182": 0.38, "Al179": 0.13, "Al193": 0.07, "O223": 0.06}}, {"eV": 4.63, "spin": "down", "filling": 0.0, "share_on_the_near_atoms": 0.58, "largest_shares": {"Al182": 0.19, "Al179": 0.09, "Al193": 0.05, "O261": 0.03}}], "included_correction_for_periodic_images_eV": 0.11, "near_atoms_angstrom": {"Al179": [0.6, 1.66, 0.78], "Al182": [1.31, -1.24, -0.9], "Al193": [-1.64, -0.56, 1.12], "O261": [-1.02, 1.12, 1.49], "O269": [1.67, 0.69, 2.0], "O266": [-2.76, 0.66, -0.17], "O221": [-1.95, -2.11, -0.05], "O223": [2.82, -0.55, -0.24], "O246": [-0.68, -1.62, 2.29], "O233": [-0.51, 2.85, -0.21], "O256": [0.82, -2.83, -0.28], "O251": [2.25, 2.05, -0.25], "O136": [-1.42, -0.61, -2.71], "O137": [0.75, 1.49, -2.75], "O126": [1.35, -1.28, -2.67], "Ga57": [-2.61, 0.56, -2.02], "Al152": [-2.31, 2.36, 0.73], "Al169": [2.96, -0.48, 1.57], "O210": [1.08, 3.19, 1.75], "O232": [-3.27, -0.71, 1.97], "O211": [-1.73, 3.78, 1.9], "Al175": [-1.96, 2.64, 3.54], "O212": [-2.43, 0.99, 4.2], "O248": [-0.54, 2.58, 4.49], "O230": [-3.16, 3.88, 3.9]}}, "change of HSE06's formation energy in a cell of twice the area, eV": -0.01}, {"charge": "0", "formation_energy_eV": {"HSE06": 6.89, "HISS": 7.4, "r²SCAN": 7.2}, "in_HSE06": {"net_spin_moment_mu_B": 0, "atoms": [{"atom": "Al182", "bonds_angstrom": {"O256": 1.818, "O223": 1.83, "O126": 1.864}, "bond_angles_degrees": [101.1, 102.6, 109.3], "iao_charge": 0.96, "iao_charge_in_the_clean_stack": 1.35}, {"atom": "Al179", "bonds_angstrom": {"O233": 1.903, "O269": 1.924, "O210": 1.949, "O251": 2.022, "O261": 2.14}, "iao_charge": 1.01, "iao_charge_in_the_clean_stack": 1.28}, {"atom": "Al193", "bonds_angstrom": {"O246": 1.876, "O232": 1.902, "O261": 2.023, "O221": 2.033, "O266": 2.034}, "iao_charge": 1.13, "iao_charge_in_the_clean_stack": 1.28}], "distances_across_the_defect_angstrom": {"Al179–Al193": 2.96, "Al182–Al179": 3.04, "Al182–Al193": 3.31}, "largest_move_of_a_host_atom_angstrom": {"within 5 Å": 0.11, "beyond": 0.02}, "localised_orbitals": [{"eV": 2.54, "spin": "both", "filling": 1.0, "share_on_the_near_atoms": 0.93, "largest_shares": {"Al182": 0.3, "Al179": 0.2, "Al193": 0.12}}], "included_correction_for_periodic_images_eV": 0.0, "near_atoms_angstrom": {"Al182": [1.1, -1.03, -0.77], "Al179": [0.55, 1.56, 0.72], "Al193": [-1.58, -0.45, 1.1], "O261": [-1.27, 1.4, 1.83], "O269": [1.64, 0.68, 2.05], "O266": [-2.7, 0.71, -0.13], "O233": [-0.57, 2.77, -0.22], "O223": [2.78, -0.54, -0.24], "O221": [-1.97, -2.08, -0.06], "O246": [-0.68, -1.56, 2.32], "O256": [0.8, -2.75, -0.27], "O251": [2.25, 2.06, -0.26], "O136": [-1.45, -0.59, -2.73], "O126": [1.29, -1.22, -2.61], "O137": [0.72, 1.53, -2.79], "Ga57": [-2.61, 0.58, -1.98], "Al169": [2.95, -0.46, 1.56], "O210": [1.04, 3.17, 1.71], "O232": [-3.25, -0.68, 1.97]}}, "change of HSE06's formation energy in a cell of twice the area, eV": 0.0}], "to_add_to_HSE06's_formation_energies_eV": {"with O from amorphous Al₂O₃ that is in equilibrium with the element Al": -5.0}, "agreement_of_the_functionals": {"formation_energies_of_one_sign": "2 of 3"}, "run_times": ["r²SCAN relaxation in our DFT code, 7 runs (269 to 270 atoms): 60 to 143 s each on 16 vCPUs (AMD EPYC).", "search of the defect's forms with the learned potential PET-MAD, 2 runs (269 atoms): 240 to 359 s each on 16 vCPUs (AMD EPYC, Intel Xeon).", "r²SCAN single point with a search for lower states in our DFT code (270 atoms): 108 s on 16 vCPUs (AMD EPYC).", "r²SCAN rough single points on the proposed forms in our DFT code, 4 runs (269 atoms): 27 to 180 s each on 16 vCPUs (AMD EPYC 9755, Intel Xeon, Intel Xeon 6975P-C).", "r²SCAN relaxation in our DFT code, 8 runs (269 to 270 atoms): 10 to 18 s each on one H100.", "relaxations with a learned potential, and not DFT, 6 runs (269 atoms): 9 to 19 s each on one shared H100.", "r²SCAN single point with a search for lower states in our DFT code, 3 runs (269 atoms): 11 to 14 s each on one H100.", "HSE06 relaxation in our DFT code (270 atoms): 278 s on 16 vCPUs (AMD EPYC).", "HSE06 single point with a search for lower states in our DFT code (270 atoms): 558 s on 32 vCPUs (AMD EPYC).", "HSE06 relaxation in our DFT code, 7 runs (269 to 540 atoms): 15 to 68 s each on one H100.", "HSE06 single point with a search for lower states in our DFT code, 6 runs (269 atoms): 35 to 55 s each on one H100.", "HISS single point with a search for lower states in our DFT code, 3 runs (269 atoms): 50 to 52 s each on one H100.", "HISS single point with a search for lower states in our DFT code (270 atoms): 734 s on 32 vCPUs (AMD EPYC).", "TASK single point with a search for lower states in our DFT code, 3 runs (269 atoms): 12 to 15 s each on one H100.", "TASK single point with a search for lower states in our DFT code (270 atoms): 107 s on 16 vCPUs (AMD EPYC)."]}